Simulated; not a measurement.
{"formula": "Ca3GaAlGe2", "space_group": "Imm2", "property": "Bader charges", "method": {"name": "r²SCAN, with Bader's analysis of the density", "program": "our DFT code", "known_error": "In our tests on over 100 crystals, our DFT code's and VASP's mean charges of an element differed by 0.01 e in the median, and by about 0.3 e at most, in perchlorates, where our DFT code's match a calculation with all the electrons."}, "notes": ["Sites are numbered by element in the order of the structure's list, and are given only where an element's atoms differ by 0.05 e or more.", "A Bader charge is not an oxidation state: in a salt it's usually smaller, and in an alloy it also counts how the atoms share the space.", "Our own script averages the atoms' charges, and gives any maximum of the density on a bond between two like atoms of a non-metal or metalloid to those atoms.", "Electrons between the atoms, as in an electride, count as an atom's unless the density has a maximum there."], "structure": {"cell": {"a": 4.092, "b": 4.54, "c": 18.354}, "sites": [["Ca", "2a", 0, 0, 0], ["Ca", "2a", 0, 0, 0.3693], ["Ca", "2b", 0, 0.5, 0.6803], ["Ga", "2b", 0, 0.5, 0.1171], ["Al", "2b", 0, 0.5, 0.2505], ["Ge", "2a", 0, 0, 0.5385], ["Ge", "2a", 0, 0, 0.8284]], "relaxed_in": "r²SCAN", "starting_structure": "a calculated one from the Open Quantum Materials Database"}, "values": {"mean_charges_e": {"Ca": 1.37, "Ga": -1.12, "Al": 0.92, "Ge": -1.95}, "charges_of_unlike_sites_e": {"Ge1": -1.5, "Ge2": -2.4}, "mean_basin_volumes_Å3": {"Ca": 15.4, "Ga": 28.6, "Al": 16.6, "Ge": 39.5}}, "ground_state": {"method": "r²SCAN", "program": "our DFT code", "energy_above_hull_meV_per_atom": 0, "magnetic_order": "none"}, "run_times": {"this_property": ["Our DFT code, r²SCAN single point with Bader charges (7 atoms, 512 k-points): 27 s on 4 vCPUs (AMD EPYC)."]}}